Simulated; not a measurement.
{"formula": "ZnInGaO4", "space_group": "R3m", "property": "point defect", "of": {"defect": "Rh on In's site"}, "method": {"name": "HSE06 supercell at one k-point, with the atoms relaxed from where r²SCAN left them after a search in PBEsol, and corrected for its size, with r²SCAN's changes of energy in a larger supercell of 175 atoms", "program": "VASP 6.6.1, with our DFT code for the band gap and the permittivities, and pydefect 0.10.1 for the correction", "known_error": "Twelve levels of V to Ni in five semiconductors, none an oxide or halide, lay 0.2 eV too near the valence band on average and up to 0.75; those tests had no larger supercell, no relaxation in the hybrid and no 4d or 5d guest. This method failed a later check on impurities of many sorts, though it would have passed without the cases in Ge. It missed 11 of 52 measured levels, and we allowed at most a fifth. With each missed one put at a band edge, it was off by 17% of the gap on average, and a guess of mid-gap by 24%. That leaves out 54 more, which it hadn't settled or hadn't been run for. Of the 33 in hosts other than Ge it missed 2, and was off by 9%, against that guess's 24%."}, "notes": ["Charges from +4 to −2 were calculated, in a supercell of 63 atoms whose images lie 9.9 Å apart. There, at one mean-value k-point, away from Γ, VASP relaxed 39 defect structures with PBEsol, and then, with r²SCAN, the best at each charge that the defect held. A relaxation stops, often at its first step in the second functional, once it is predicted to gain under 4 meV more in the first or 8 meV in the second, and that gain is counted. One that runs out of steps may have up to 50 meV left. The size correction (after Kumagai and Oba) uses a static permittivity of 9.4 to 13.0 by axis.", "Each charge's spin was chosen at a k-point that splits degenerate levels, and in PBEsol unless another came close there, so a higher one may be the true one. An electron that might trap itself beside it wasn't sought. Only the nearest neighbours are listed, so longer bonds may be left out.", "The remaining notes are on the crystal's structure and ground state.", "The gap of an oxide of Zn, Cd, In or tetravalent Sn in r²SCAN is often half the real one."], "caution": "Some of these results are doubtful; see the notes after them.", "structure": {"cell": {"a": 3.311, "c": 25.764}, "sites": [["Zn", "3a", 0, 0, 0], ["In", "3a", 0, 0, 0.2157], ["Ga", "3a", 0, 0, 0.4316], ["O", "3a", 0, 0, 0.0977], ["O", "3a", 0, 0, 0.3553], ["O", "3a", 0, 0, 0.5074], ["O", "3a", 0, 0, 0.9235]], "relaxed_in": "r²SCAN", "starting_structure": "a calculated one from the Materials Project"}, "values": {"host_band_gap_eV": 3.03, "stable_charges": [2, 1, 0], "transition_levels": [{"charges": "+2/+1", "above_valence_band_eV": 0.04, "below_conduction_band_eV": 2.99}, {"charges": "+1/0", "above_valence_band_eV": 1.03, "below_conduction_band_eV": 2.0}], "capture_of_a_carrier": {"charge_before": 1, "captures": "electron", "zero_phonon_line_eV": 2.0, "relaxation_energy_eV": 0.72, "mean_phonon_energy_meV": 68, "huang_rhys_factor": 10.6, "classical_barrier_to_nonradiative_capture_eV": 0.56, "emission_peak_if_radiative_eV": 1.27, "emission_width_at_300_K_eV": 0.56}}, "ground_state": {"method": "r²SCAN", "program": "our DFT code", "energy_above_hull_meV_per_atom": 22, "magnetic_order": "none"}, "notes_on_the_results": {"notes": ["VASP then relaxed the perfect cell and six of the defect's structures in HSE06, on the same lattice. The perfect cell's atoms moved by up to 0.02 Å, which gained 0.02 eV, and the defect's structures were given the same moves beforehand. The valence-band top is the perfect cell's highest level, moved by r²SCAN's step from its k-point to the true top. The gap of 3.03 eV is HSE06's by our DFT code on r²SCAN's structure, plus the 0.02 eV by which relaxing widened it at the cell's k-point.", "With r²SCAN, VASP also relaxed the states that are stable or nearly so in a larger supercell, of 175 atoms whose images lie 12.8 Å apart, and corrected them likewise. That changed their energies by −0.06 eV at +2, −0.03 eV at +1 and −0.04 eV at 0. HSE06 wasn't run in that cell, and its energies at those charges are given the same changes.", "As the Fermi level rises through the gap, the defect's charge goes from +2 to +1, then 0. (+2/+1) lies 0.04 eV above the valence-band top and 2.99 eV below the conduction-band bottom. (+1/0) lies 1.03 eV above the valence-band top and 2.00 eV below the conduction-band bottom. No negative state was found to be stable in the gap.", "Counting from the valence-band top, the study from r²SCAN's energies, in HSE06's gap of 3.01 eV on r²SCAN's structure, has (+2/+1) at 0.58 eV; (+1/0) at 1.37 eV.", "At a charge of 0, it has 6 O at 2.07 Å, where In had 6 O at 2.18 Å. At a charge of +1, with one unpaired electron and 77% of the atoms' spin on one Rh, it has 6 O at 1.99 to 2.06 Å, where In had 6 O at 2.18 Å. At a charge of +2, with two unpaired electrons and 66% of the atoms' spin on one Rh, it has 6 O at 1.94 to 1.99 Å, where In had 6 O at 2.18 Å.", "In HSE06 some of the charge is in a band at a charge of +3, so that state is left out.", "The defect's own relaxation in HSE06 gained 0.21 eV at +4, 0.08 eV at +2, 0.02 eV at +1 and 0.01 eV at 0.", "At a charge of +1 the defect can capture an electron from the conduction-band bottom, which frees 2.00 eV. The atoms then move, by 1.1 amu^½ Å in mass-weighted distance, and give 0.72 eV to phonons, so the emission peaks at 1.27 eV. Of that relaxation, 0.33 eV is the correction for the cell's size, mostly for the ions' polarisation beyond it. The motion and its forces are only those within the cell. By the forces that set off that motion, the phonons' mean energy is 68 meV, and so the Huang–Rhys factor is 11. That makes the band 0.52 eV wide at half its height in the cold, and 0.56 eV at 300 K. The two states' parabolas cross 0.56 eV up, which is the classical barrier to capture without light. Any error in HSE06's gap passes into these energies. Stiff modes rule the phonons' mean energy, so the Huang–Rhys factor is a lower bound. This isn't the light of a transition within Rh's own d or f shells, which wasn't calculated. In our one test, HSE06 put the emission of C in GaN 0.6 eV too low.", "Where Rh has a partly filled d or f shell, its levels are less sure, since its starting structures and spins come from semilocal functionals, and a hybrid too can misplace such a shell. That near the valence-band top, and at so high a charge, (+2/+1) may not lie in the gap at all, given the error of the correction for the cell's size.", "These further numbers aren't settled. Another state at a charge of +4 isn't counted, since a carrier is held only weakly or loosely, and a distortion that wasn't calculated might trap it. If it is counted, then by HSE06's own states, at +4, +3, +2, +1 and 0, the uncounted state at a charge of +4 misses being stable by 0.92 eV. The energy of so spread a hole depends on the cell. At its one k-point, the perfect crystal's highest filled level lies 0.14 eV below the valence-band top, and the hole gains up to 0.18 eV by exchange with itself.", "HSE06 often makes so wide a gap too narrow, by a few tenths of an eV or, in the widest, by over 2 eV, so levels may lie further from one edge or both than is given, and one just inside the true gap may be missed.", "The functionals r²SCAN, HSE06 and DD-RSH-CAM agree that this defect can turn positive (a donor level), but not on its charges: in r²SCAN and HSE06 it is stable at a charge of +2, +1 and 0; in DD-RSH-CAM at +4, +1 and 0. A level counts here however deep it is, and needn't dope the crystal. In HSE06 a state at a disputed charge isn't counted, so that difference may not be real. Further charges may be stable in DD-RSH-CAM. Of the levels that can be compared, (+2/+1) differs most: r²SCAN and HSE06 put it 19% and 1% of the way up their gaps, and differ by 18% of the gap. These results aren't independent: each hybrid starts from r²SCAN's structures and spins and tries no other charge, and r²SCAN takes HSE06's band edges.", "Across a series of dopants on In's site in this crystal, r²SCAN, HSE06 and DD-RSH-CAM only partly agree on the trend of the levels that all three give as values. Among 10 dopants, 23 pairs of those levels have the same charges and lie at least 5% of the gap apart in some functional, and all three put 18 of these pairs in the same order. That leaves out any level that one of them doesn't settle, on which they may agree less. On whether a dopant can turn positive, negative, both or neither anywhere in the gap, they agree for 10 of the 11 whose stable charges all three give."]}, "run_times": {"this_property": ["Our DFT code, r²SCAN single point (7 atoms, 121 k-points): 4 s on 4 vCPUs (AMD EPYC).", "Our DFT code, HSE06 single point with band energies (7 atoms, 121 k-points, bands at 3 k-points): 31 s on 16 vCPUs (AMD EPYC).", "Our DFT code, r²SCAN single point with band energies (7 atoms, 432 k-points, bands at 4 k-points): 5 s on 4 vCPUs (AMD EPYC).", "Our DFT code, r²SCAN DFPT Γ-point phonons, permittivity and Born charges with their ground state (7 atoms, 256 k-points, further k-points of its own for the field's response): 15 s on 16 vCPUs (AMD EPYC).", "pydefect, finite-size charge corrections, 49 runs: 2 to 3 s each on 4 vCPUs, summing to 2.0 min.", "Its runs, timed or not, include those on the perfect crystal, and the semilocal search for the defect's structures."]}}